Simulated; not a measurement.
{"formula": "Ag2ZnIn", "space_group": "P4/mmm", "property": "relaxed structure and formation energy", "method": {"name": "r²SCAN", "program": "dft", "known_error": "On alloys and other crystals with few anions or none in our tests, it missed measured formation enthalpies by 0.05 eV per atom and volumes by 1.5% on average. Its competing phases and elements may have used any of our builds. Put on one zero, their energies agreed within 0.13 meV per atom in nine of ten, but about one magnetic run in fifty ended in another state."}, "notes": ["A learned potential took the relaxation's first steps, and DFT finished it. No distortion of lower symmetry was looked for, except any that an order of spins or orbitals brings, so the crystal may be unstable against one.", "The hull is built from a list of measured and predicted phases of these elements, in the same method. Most of those were relaxed by a learned potential and then loosely by DFT, which in a few left the potential's cell as it was.", "In our tests the cohesive energies of 22 transition metals missed by 0.4 eV per atom on average, and a compound carries its elements' errors in proportion.", "The states at the Fermi level are averaged over about 0.1 eV.", "The formation energy is relative to fcc Ag, hcp Zn and tetragonal In."], "values": {"formation_energy_eV_per_atom": -0.004, "energy_above_hull_meV_per_atom": 53, "cohesive_energy_eV_per_atom": 2.41, "band_gap_eV": 0.0, "states_at_fermi_level_per_eV_per_atom": 0.21, "unenhanced_sommerfeld_coefficient_mJ_per_K2_per_mol_of_atoms": 0.49, "density_g_per_cm3": 9.22, "volume_Å3_per_atom": 17.83, "magnetic_order": "none", "dimensions_of_bonding": 3, "is_polar": false, "nearest_neighbours_Å": {"Ag–Zn": 2.72, "Ag–In": 2.99}, "neighbours": {"Ag": "4 Zn at 2.72 Å, 5 Ag (1 at 2.94 and 4 at 3.24 Å) and 4 In at 2.99 Å", "Zn": "8 Ag at 2.72 Å, 4 Zn at 3.24 Å and 2 In at 3.39 Å", "In": "8 Ag at 2.99 Å, 4 In at 3.24 Å and 2 Zn at 3.39 Å"}, "lowest_mixture_of_other_formulas": [{"formula": "Ag6Zn7", "space_group": "R-3m", "share_of_atoms": 0.464, "formation_energy_eV_per_atom": -0.052, "structure_is_from": "Alexandria"}, {"formula": "AgIn2", "space_group": "Fm-3m", "share_of_atoms": 0.279, "formation_energy_eV_per_atom": -0.066, "structure_is_by_analogy": true}, {"formula": "Ag3In", "space_group": "Pmmn", "share_of_atoms": 0.257, "formation_energy_eV_per_atom": -0.054, "structure_is_by_analogy": true}], "energy_above_that_mixture_meV_per_atom": 53}, "structure": {"cell": {"a": 3.241, "c": 6.79}, "sites": [["Ag", "2g", 0, 0, 0.2164], ["Zn", "1c", 0.5, 0.5, 0], ["In", "1d", 0.5, 0.5, 0.5]], "relaxed_in": "r²SCAN", "before_relaxation": {"source": "a calculated one from the Alexandria database", "space_group": "P4/mmm", "cell": {"a": 3.243, "c": 7.062}, "sites": [["Ag", "2g", 0, 0, 0.216], ["Zn", "1c", 0.5, 0.5, 0], ["In", "1d", 0.5, 0.5, 0.5]]}}, "notes_on_the_results": {"notes": ["The AgIn₂ in the mixture lies 19 meV per atom below a measured form, which is in space group I4/mcm (COD 1509415).", "Another structure of this formula, one built by analogy with a form of MgAg₂In, in space group Fm-3m, lies 33 meV per atom above the crystal.", "No lower state came from starting with parallel spins."]}, "run_times": {"relaxation_and_ground_state": ["The learned potential PET-MAD, first guess at the structure, which DFT may not use (4 atoms): 11 s on 4 vCPUs (AMD EPYC).", "r²SCAN single point, 4 runs (4 atoms): from 6 s (128 k-points, spin-polarised) to 7 s (432 k-points, spin-polarised, light settings) on 4 vCPUs (AMD EPYC), summing to 26 s.", "r²SCAN relaxation (4 atoms, 576 k-points, 7 steps): 11 s on 4 vCPUs (AMD EPYC).", "r²SCAN relaxation (4 atoms, 2,904 k-points, 6 steps): 13 s on 16 vCPUs (AMD EPYC).", "r²SCAN single point with band energies (4 atoms, 576 k-points, bands at 269 k-points): 9 s on 4 vCPUs (AMD EPYC).", "Together these used 7.3 vCPU-minutes."]}}